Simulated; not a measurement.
{"formula": "Sr2Bi2O5", "space_group": "Pnma", "property": "relaxed structure and ground state", "method": {"name": "SCAN", "program": "VASP 6.6.1", "in_general": "The crystal is relaxed with density functional theory in VASP, a plane-wave PAW code, using SCAN, a meta-GGA functional, with spin. DFT starts from a learned potential's guess (PET-MAD or PET-OMat) where that lies near the starting structure, and from the starting structure too where the guess goes far. A few collinear magnetic orders are tried wherever a moment survives, and the relaxation keeps the starting symmetry unless such an order lowers it. All this is at 0 K, for perfectly ordered crystals, without zero-point energy, spin–orbit coupling, a Hubbard U or long-range dispersion forces. VASP gives the energies, forces and stresses, and our own optimiser moves the atoms and the cell, with the stress corrected for the finite cutoff.", "caveats": ["Spin–orbit coupling, which is left out, may narrow this gap. In our tests on 266 insulators with bismuth, pooled over methods from PBE and r²SCAN to hybrids and G₀W₀, it took 0.45 eV off the gap in the median, and up to 1.7.", "It has also been described in Cmcm. This is the ordered structure in its subgroup Pnma."]}, "structure": {"cell": {"a": 14.283, "b": 6.17, "c": 7.63}, "sites": [["Sr", "4c", 0.0531, 0.25, 0.123], ["Sr", "4c", 0.0666, 0.25, 0.6267], ["Bi", "4c", 0.3075, 0.25, 0.3664], ["Bi", "4c", 0.3154, 0.25, 0.8843], ["O", "4c", 0.2558, 0.25, 0.6272], ["O", "8d", 0.0863, 0.5091, 0.3674], ["O", "8d", 0.0932, 0.5106, 0.8819]], "relaxed_in": "SCAN", "starting_structure": "a calculated one from the Materials Project", "before_relaxation": {"space_group": "Pnma", "cell": {"a": 14.326, "b": 6.208, "c": 7.675}, "sites": [["Sr", "4c", 0.0527, 0.25, 0.123], ["Sr", "4c", 0.0654, 0.25, 0.6266], ["Bi", "4c", 0.3068, 0.25, 0.3675], ["Bi", "4c", 0.314, 0.25, 0.884], ["O", "4c", 0.2551, 0.25, 0.6278], ["O", "8d", 0.0874, 0.5091, 0.3671], ["O", "8d", 0.0938, 0.5101, 0.882]]}}, "values": {"volume_Å3_per_atom": 18.68, "density_g_per_cm3": 6.65, "formation_energy_eV_per_atom": -2.041, "band_gap_eV": 2.43, "least_direct_gap_eV": 2.49, "magnetic_order": "none"}, "notes_on_the_results": {"notes": ["Relaxed Sr₂Bi₂O₅: space group Pnma, 36 atoms in the primitive cell, 18.68 Å³ per atom, 6.65 g/cm³", "Neighbours: Sr1 has 6 O (2 at 2.50, 2 at 2.51 and 2 at 2.56 Å) [distorted SrO₆ trigonal prism]. Sr2 has 7 O at 2.55 to 2.70 Å. Bi1 and Bi2 have 3 O at 2.05 to 2.14 Å [BiO₃ trigonal pyramid]. O1 has 2 Bi at 2.12 and 2.14 Å (136° apart) and 1 Sr at 2.70 Å. O2 and O3 have 1 Bi at 2.05 Å and 3 Sr at 2.50 to 2.64 Å. The shortest Sr–Bi distance is 3.51 Å, Bi–Bi 3.55 Å and Sr–Sr 3.79 Å.", "Formation energy: −2.041 eV per atom, from fcc Sr (space group Fm-3m, ferromagnetic in SCAN, unlike the real metal), rhombohedral Bi (space group R-3m) and O₂ molecules.", "Magnetism: no moments survive from a start with parallel spins.", "Band gap (SCAN): 2.43 eV, indirect, from Γ to a point near k = (0, 0.27, 0). At their nearest, the two edges' k-points lie 0.28 Å⁻¹ apart. The least direct gap is 2.49 eV, at a point near k = (0, 0.2, 0). Spin–orbit coupling, which is left out, may narrow this gap. In our tests on 266 insulators with bismuth, pooled over methods from PBE and r²SCAN to hybrids and G₀W₀, it took 0.45 eV off the gap in the median, and up to 1.7. Here k is in the reciprocal axes of the conventional cell."]}, "run_times": {"this_calculation": ["The learned potential PET-MAD, first guess at the structure, which DFT may not use (36 atoms): 17 s on 4 vCPUs (Intel Xeon).", "VASP, SCAN single point (36 atoms, 8 k-points, spin-polarised, light settings): 24 min on 4 vCPUs (Intel Xeon).", "VASP, SCAN single point (36 atoms, 36 k-points): 19 min on 16 vCPUs (AMD EPYC).", "The learned potential PET-OMat, finite-difference Hessian to precondition DFT's relaxation (36 atoms): 13 s on 4 vCPUs (AMD EPYC).", "VASP, SCAN relaxation (36 atoms, 8 k-points, 4 steps): 15 min on 16 vCPUs (Intel Xeon).", "VASP, SCAN single point with band energies (36 atoms, 18 k-points, bands at 62 k-points): 51 min on 16 vCPUs (AMD EPYC).", "Together these used 24 vCPU-hours."]}}